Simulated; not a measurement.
{"formula": "CeBr2Cl6", "space_group": "C2/c", "property": "band gap", "method": {"name": "HSE06, without phonons or spin–orbit coupling, but for the values that name the coupling", "program": "dft", "known_error": "In our three tests on gaps that end in an empty f level, HSE06 without spin–orbit coupling lay 0 to 1.1 eV above the measured optical gap."}, "notes": ["The change that spin–orbit coupling makes to the gap is from HSE06 made self-consistent with it."], "structure": {"cell": {"a": 13.172, "b": 12.126, "c": 7.154, "beta": 96.27}, "sites": [["Ce", "4e", 0, 0.0941, 0.25], ["Br", "8f", 0.1346, 0.5003, 0.6549], ["Cl", "8f", 0.1037, 0.0743, 0.9444], ["Cl", "8f", 0.1253, 0.2285, 0.4032], ["Cl", "8f", 0.1337, 0.3689, 0.9054]], "relaxed_in": "r²SCAN+rVV10", "starting_structure": "a calculated one from the Alexandria database"}, "values": {"band_gap_eV": 1.73, "gap_type": "direct", "valence_top_at": "Γ", "conduction_bottom_at": "Γ", "least_direct_gap_eV": 1.73, "band_gap_with_spin_orbit_eV": 1.56, "least_direct_gap_with_spin_orbit_eV": 1.56}, "ground_state": {"method": "r²SCAN+rVV10", "program": "dft", "energy_above_hull_meV_per_atom": 65, "band_gap_eV": 0.54, "magnetic_order": "none"}, "run_times": {"this_property": ["HSE06 single point with band energies (18 atoms, 36 k-points, bands at 4 k-points): 91 s on 32 vCPUs (AMD EPYC).", "HSE06 single point with band energies (18 atoms, 8 k-points, bands at 2 k-points): 1.8 min on 16 vCPUs (Intel Xeon).", "r²SCAN+SOC single point with band energies (18 atoms, 24 k-points, with a search for the band edges over many further k-points): 32 s on 16 vCPUs (Intel Xeon).", "HSE06+SOC single point with band energies (18 atoms, 8 k-points, bands at 1 k-point): 5.5 min on 32 vCPUs (AMD EPYC).", "r²SCAN single point (18 atoms, 16 k-points): 25 s on 4 vCPUs (Intel Xeon).", "r²SCAN single point (18 atoms, 75 k-points): 15 s on 16 vCPUs (Intel Xeon).", "r²SCAN single point with band energies, 2 runs (18 atoms, 48 k-points): 11 s (bands at 13 k-points) and 16 s (bands at 88 k-points) on 16 vCPUs (Intel Xeon).", "Together these used 4.6 vCPU-hours."]}}